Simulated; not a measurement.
{"material": "amorphous In₇₉Zn₂₁ oxide", "family": "amorphous oxide semiconductors", "design": {"base": "In", "second": "Zn", "second_percent": 21, "third": null, "third_percent": 0, "fourth": null, "fourth_percent": 0}, "nominal_atomic_percent": {"In": 32.99, "O": 58.25, "Zn": 8.77}, "method": "One cell of this glass, which learned potentials quenched from the melt and DFT then relaxed. One cell's values scatter about the glass's. Springs kept the hot anions from pairing. So fast a quench leaves more disorder than a real glass has, and the composition may really crystallise or unmix. VASP then calculated the cells in r²SCAN+rVV10 at one k-point, without spin. A cell counts as relaxed if no force is over 0.15 eV/Å. A learned potential proposes how the ions follow a strain or a field, and directions in which it slides are pinned. That can leave one cell's modulus a fifth too high. The moduli are Voigt's averages, an upper bound. Neighbours are counted within 1.32 times the cation's usual distance to its three nearest anions, and their means are over the cations. The mean bond length averages each kind of bond's median. The formation energy is from the elements' crystals and molecules, whose runs had their own cutoff and k-meshes, with no correction. The electrons' responses are plain r²SCAN's. The spectrum is of independent electrons on a finer mesh, with the empty bands raised by HSE06's shift. Tauc's line is fitted where α is 30,000 to 200,000 per cm, and no gap is given where it ends well below the cells' lowest transitions. The index is at 633 nm, from ε∞ in a finite field, with that spectrum's dispersion.", "check_against_measurements": {"summary": "Against measurements on dense films and bulk glasses of oxides and oxynitrides, this method's mean error, and its root-mean-square error in a change, were: density 1% low and 5% (45 cases); Young's modulus 18% low and 21% (29 cases); index 1% high and 3% (34 cases); dielectric constant κ 3% low and 37% (76 cases); Tauc gap 13% low and 23% (31 cases, and 1 with no value). Over amorphous materials of all sorts, they were 1% high and 2% for 50 bond lengths, and 1% high and 13% for 53 coordination numbers. No formation energy or thermal conductivity was compared.", "properties": {"density": {"bar": "met", "least_change_taken_as_resolved": "12%"}, "Young's modulus": {"bar": "missed, with an error in a change of 21% (23% among films), against a bar of 11% and 64% for predicting no change", "least_change_taken_as_resolved": "26%"}, "refractive index": {"bar": "missed, with an error in a change of 4.1% among films, against a bar of 3.5% and 19% for predicting no change", "least_change_taken_as_resolved": "7%"}, "dielectric constant κ": {"bar": "missed, with an error in a change of 37% (45% among films), against a bar of 15% and 90% for predicting no change", "least_change_taken_as_resolved": "57%"}, "mean bond length": {"bar": "missed, with an error in a change of 2.7% among films, against a bar of 2% and 22% for predicting no change", "least_change_taken_as_resolved": "4%"}, "mean coordination number": {"bar": "missed, with an error in a change of 13% (15% among films), against a bar of 10% and 69% for predicting no change", "least_change_taken_as_resolved": "17%"}}}, "atoms_in_the_cell": {"In": 32, "O": 57, "Zn": 9}, "density_g_per_cm3": 6.787, "youngs_modulus_gpa": 123.031, "mean_coordination": 5.439, "mean_bond_length_angstrom": 2.14, "formation_energy_ev_per_atom": -1.751, "bulk_modulus_gpa": 123.76, "shear_modulus_gpa": 46.103, "failures": [], "structure_from_the_learned_potential": {"cubic_cell_side_angstrom": 10.839, "positions_angstrom": {"In": [[3.051, 8.217, 3.453], [4.126, 3.295, 7.387], [9.356, 4.813, 7.403], [6.01, 8.397, 1.146], [8.303, 5.051, 2.125], [5.229, 5.631, 1.631], [2.457, 10.399, 0.998], [10.785, 5.117, 4.34], [6.454, 7.631, 7.625], [1.127, 9.438, 6.567], [4.12, 10.705, 6.208], [0.852, 10.668, 3.944], [1.387, 2.681, 6.079], [5.857, 2.843, 3.934], [8.819, 7.77, 5.043], [0.843, 7.293, 9.593], [6.481, 0.096, 9.42], [2.812, 6.461, 6.884], [0.029, 2.105, 1.619], [2.267, 0.856, 8.909], [9.892, 1.201, 7.578], [4.622, 2.413, 0.014], [8.985, 2.336, 4.465], [8.433, 10.714, 2.361], [1.627, 5.457, 1.329], [10.647, 7.874, 2.411], [7.024, 10.409, 5.667], [3.888, 8.796, 9.425], [1.326, 3.969, 9.356], [5.439, 0.3, 2.609], [10.124, 10.327, 10.447], [8.9, 6.39, 10.315]], "O": [[3.114, 1.647, 6.758], [5.999, 8.926, 9.333], [8.674, 2.938, 8.282], [10.567, 5.37, 9.021], [7.713, 6.045, 8.543], [6.466, 4.583, 2.912], [8.068, 8.807, 6.767], [2.272, 5.735, 10.115], [6.862, 6.631, 5.731], [1.824, 1.17, 2.495], [2.611, 9.7, 4.986], [5.976, 0.673, 7.383], [9.79, 3.739, 2.934], [3.557, 6.778, 5.007], [5.209, 4.502, 10.662], [7.361, 3.339, 5.396], [10.044, 0.942, 3.274], [1.04, 0.63, 10.69], [4.101, 9.666, 2.127], [9.294, 6.519, 3.328], [1.339, 6.465, 3.192], [3.964, 0.291, 10.339], [8.568, 0.046, 9.043], [1.163, 3.541, 0.667], [4.615, 3.974, 5.268], [5.995, 3.977, 7.742], [9.626, 9.358, 1.395], [8.496, 0.99, 6.054], [10.754, 6.567, 0.713], [4.403, 6.934, 8.167], [0.755, 2.284, 8.226], [3.232, 2.818, 9.344], [0.601, 0.716, 5.857], [4.509, 7.276, 0.251], [8.317, 4.378, 0.08], [3.405, 4.736, 2.262], [4.58, 2.178, 2.131], [1.308, 7.603, 7.555], [6.691, 10.328, 1.074], [7.333, 6.734, 0.983], [0.092, 10.268, 8.214], [2.981, 9.979, 7.863], [1.754, 3.744, 4.263], [1.453, 9.189, 2.461], [9.262, 1.264, 0.621], [7.641, 9.348, 3.925], [9.917, 6.18, 5.956], [10.667, 8.897, 4.793], [2.079, 8.784, 10.412], [9.76, 8.217, 9.648], [5.316, 0.73, 4.657], [10.266, 3.49, 5.829], [2.339, 4.476, 7.248], [7.314, 1.522, 3.099], [5.081, 7.379, 2.899], [6.494, 2.042, 10.079], [5.414, 8.986, 6.084]], "Zn": [[7.114, 2.297, 7.146], [5.564, 7.6, 4.712], [6.314, 4.868, 5.936], [3.285, 5.014, 4.239], [2.76, 2.833, 2.685], [8.415, 2.499, 10.283], [6.789, 4.468, 9.482], [4.169, 5.854, 9.775], [9.248, 9.186, 8.106]]}}, "structure_relaxed_by_dft": {"cubic_cell_side_angstrom": 10.818, "positions_angstrom": {"In": [[3.043, 8.195, 3.449], [4.116, 3.281, 7.374], [9.312, 4.809, 7.383], [6.0, 8.379, 1.138], [8.3, 5.032, 2.117], [5.225, 5.612, 1.625], [2.464, 10.383, 1.006], [10.769, 5.104, 4.332], [6.438, 7.615, 7.609], [1.12, 9.416, 6.562], [4.108, 10.683, 6.2], [0.853, 10.643, 3.937], [1.376, 2.674, 6.069], [5.845, 2.84, 3.934], [8.793, 7.742, 5.031], [0.831, 7.278, 9.575], [6.458, 0.105, 9.416], [2.801, 6.442, 6.861], [0.05, 2.088, 1.608], [2.258, 0.852, 8.895], [9.859, 1.201, 7.567], [4.606, 2.416, 0.026], [8.973, 2.333, 4.45], [8.42, 10.704, 2.334], [1.626, 5.442, 1.322], [10.627, 7.86, 2.423], [7.01, 10.395, 5.648], [3.877, 8.767, 9.409], [1.312, 3.962, 9.33], [5.44, 0.287, 2.613], [10.123, 10.297, 10.421], [8.875, 6.372, 10.289]], "O": [[3.098, 1.639, 6.741], [5.993, 8.909, 9.303], [8.648, 2.94, 8.265], [10.535, 5.364, 8.996], [7.69, 6.033, 8.518], [6.461, 4.552, 2.889], [8.049, 8.796, 6.742], [2.264, 5.728, 10.091], [6.863, 6.629, 5.707], [1.839, 1.161, 2.501], [2.603, 9.679, 4.978], [5.944, 0.686, 7.379], [9.791, 3.727, 2.92], [3.56, 6.774, 4.998], [5.194, 4.492, 10.641], [7.357, 3.347, 5.387], [10.034, 0.937, 3.266], [1.046, 0.646, 10.684], [4.1, 9.64, 2.137], [9.271, 6.5, 3.323], [1.348, 6.45, 3.19], [3.972, 0.281, 10.326], [8.543, 0.053, 9.027], [1.148, 3.537, 0.651], [4.602, 3.97, 5.261], [5.975, 3.977, 7.724], [9.632, 9.347, 1.398], [8.476, 0.987, 6.037], [10.724, 6.55, 0.72], [4.395, 6.923, 8.138], [0.74, 2.274, 8.215], [3.222, 2.808, 9.329], [0.588, 0.709, 5.852], [4.488, 7.271, 0.24], [8.312, 4.362, 0.081], [3.4, 4.718, 2.248], [4.579, 2.165, 2.135], [1.309, 7.591, 7.546], [6.683, 10.313, 1.05], [7.321, 6.72, 0.983], [0.095, 10.249, 8.216], [2.974, 9.953, 7.852], [1.75, 3.74, 4.257], [1.455, 9.17, 2.451], [9.249, 1.248, 0.622], [7.605, 9.327, 3.895], [9.906, 6.17, 5.948], [10.639, 8.87, 4.778], [2.056, 8.781, 10.39], [9.726, 8.204, 9.633], [5.299, 0.741, 4.654], [10.24, 3.481, 5.823], [2.321, 4.46, 7.237], [7.313, 1.521, 3.103], [5.067, 7.351, 2.882], [6.481, 2.06, 10.068], [5.405, 8.972, 6.071]], "Zn": [[7.093, 2.296, 7.127], [5.565, 7.603, 4.683], [6.298, 4.874, 5.928], [3.283, 5.018, 4.218], [2.767, 2.826, 2.7], [8.414, 2.486, 10.262], [6.78, 4.419, 9.466], [4.161, 5.837, 9.741], [9.214, 9.172, 8.089]]}}, "run_times": ["melt and quench on the learned potential PET-MAD-S 1.6, 6 runs (98 to 103 atoms): 6,493 to 7,800 s each on 4 vCPUs (AMD EPYC, Intel Xeon).", "r²SCAN+rVV10 relaxation in VASP, 6 runs (98 to 103 atoms): 837 to 7,143 s each on 16 vCPUs (AMD EPYC, Intel Xeon).", "r²SCAN response to a field in VASP, 4 runs (103 atoms): 1,605 to 3,127 s each on 16 vCPUs (AMD EPYC, Intel Xeon).", "r²SCAN+rVV10 force constants in VASP, 4 runs (103 atoms): 1,376 to 2,043 s each on 16 vCPUs (AMD EPYC, Intel Xeon).", "r²SCAN+rVV10 elastic constants in VASP, 6 runs (98 to 103 atoms): 2,233 to 4,158 s each on 16 vCPUs (AMD EPYC, Intel Xeon).", "HSE06 levels in VASP, 4 runs (103 atoms): 269 to 503 s each on 16 vCPUs (AMD EPYC).", "r²SCAN optical spectrum in VASP, 4 runs (103 atoms): 1,323 to 1,880 s each on 16 vCPUs (AMD EPYC, Intel Xeon)."]}